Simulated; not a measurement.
{"material": "amorphous SiO₂/largely crystalline HfO₂ with an oxide layer of 50% Nd and 50% Sc, at 3.6×10¹⁴ cations/cm²", "family": "thinner and thicker dipole layers between amorphous silica and largely crystalline hafnia", "design": {"dopant": "Sc", "codopant": "Nd", "share": 50, "cations": 4}, "added_cations_1e14_per_cm2": {"Nd": 1.81, "Sc": 1.81}, "method": "Learned potentials made this structure. NEP89 quenched the two films, and PET-MAD relaxed them, and then, with every mass set to 25 u, melted the middle of the stack at 5000 K, held it at 3200 K for 4.5 ps, cooled it to 1400 K in 9 ps and then to 100 K, and relaxed it. r²SCAN in our DFT code at 500 eV (PAW, Γ point, dipole correction) then relaxed it for up to 12 steps, towards 0.12 eV/Å. Atoms tagged 0 stayed where the potentials put them, and those tagged 2 moved as one body. The undoped stacks' and crystalline oxides' values were calculated beforehand in our DFT code, with the same PAW files. A threshold shift is the vacuum step of a blank, which is the same stack with a layer of HfO₂, less this stack's. The learned potential is poor for open 4f shells, so it melted La in place of Nd, and only the DFT relaxation tells the two apart. There Nd is trivalent, with its 4f electrons held in the core, so their levels are left out of the gap. The blank's layer has as many cations as this one. What HSE06 adds to the blank is taken from a blank with eight. No cell was tested for whether bonds still join the silica to the hafnia.", "check_against_measurements": "At this dose the method failed its check. With La, Al and Y, mean shifts from the blank were 0.165 V off, where predicting no shift gives 0.166, though the three came out in the measured order. From the stack with no layer, which wasn't the check's zero, they were 0.05 V off. The measured values were interpolated or scaled from other doses, and the other elements and quantities are unchecked at this one. No measured shift was compared for Nd. Measured with Sc alone, in other stacks: −0.05 V for a whole film of its oxide, with fixed charge taken out (Adachi et al., ECS Transactions 11(4), 157, 2007).", "limits": "There is no silicon channel, gate metal or fixed charge, and the layer was put at the interface by hand. The potentials have no explicit long-range electrostatics. PET-MAD's energies favour large dipoles more than r²SCAN's do, so it probably exaggerates differences between layers. The slab's free faces can set its gap. The melt's height is fixed by an assumed volume for each oxide, which the added thickness mostly repeats.", "note": "This is one small glass. Its step scatters from glass to glass by 0.6 to 1.2 V, depending on the layer, so only the mean of many is a prediction. A state's shares are as our DFT code divides it among the atoms, and another division would give other shares.", "caution": "Some of these results are doubtful; see the notes after them.", "zero_of_the_shifts": "The blank only adds HfO₂ to HfO₂, which should shift nothing, yet its vacuum step lies 0.21 ± 0.05 V from that of the stack with no layer, for an unknown cause. So the zero of these shifts is unsure by about that much, and those from the blank were mostly more negative than the measured ones.", "threshold_shift_of_all_cells_V": {"mean": -0.239, "standard_error": 0.07, "cells": 127, "mean_from_the_stack_with_no_layer": -0.028}, "r2SCAN": {"vacuum_step_hafnia_less_silica_eV": -1.651, "slab_gap_eV": 4.265, "highest_filled_state_shares": {"Si": 0.0, "O": 0.96, "Hf": 0.04, "Sc": 0.0, "Nd": 0.0}, "lowest_empty_state_shares": {"Si": 0.0, "O": 0.39, "Hf": 0.6, "Sc": 0.0, "Nd": 0.0}, "threshold_shift_V": -0.321, "largest_force_left_eV_per_angstrom": 0.058, "dopants": {"Nd": {"effective_coordination_number": 5.73, "oxygen_bond_angstrom": 2.453, "share_of_its_oxygens_on_Si": 0.38, "share_of_its_oxygens_on_Hf": 0.85}, "Sc": {"effective_coordination_number": 4.48, "oxygen_bond_angstrom": 2.071, "share_of_its_oxygens_on_Si": 0.45, "share_of_its_oxygens_on_Hf": 0.64}}, "Si_O_Si_bridges": 44, "oxygens_on_one_Si": 8, "O_O_bonds": 0}, "structure_from_the_learned_potentials": {"cell_angstrom": [10.5, 10.5, 28.0], "elements": "Si O O O O O Si Si Si O O Si O O O O Si O Si O O Si Si O O O Si O O Si O O Si Si O Si O Si O O Si Si Si O O O O O Si O O O O O O O O O Si O O O Si O Si O Si O O O Si O Hf Hf Hf O O O O O O O O O O O O Hf Hf Hf O O Hf Hf Hf O Hf Hf O Hf Hf O O O O O Hf O O O Hf Hf O Hf O O O Hf O Hf O O O O O O O O Hf O O O O O O Hf Hf Hf O Hf O O O O O O O Sc O Nd Nd O O Sc", "tags": "1110001011101001010110000001010001111000110010010101001010110110100101012222112221122111111211222121212111221111211122122111122222122121222111221111111111", "positions_angstrom": [[9.475, 4.398, 11.362], [9.005, 4.996, 9.965], [4.348, 10.222, 9.939], [1.648, 9.165, 5.793], [3.771, 7.743, 5.415], [7.476, 1.032, 6.056], [1.525, 1.097, 14.081], [8.667, 5.42, 8.469], [7.036, 3.563, 12.528], [0.498, 1.707, 15.16], [6.233, 3.853, 11.134], [5.131, 8.196, 6.202], [8.632, 7.248, 13.982], [7.151, 5.95, 8.349], [3.136, 3.356, 7.358], [6.932, 7.246, 11.971], [9.757, 3.975, 6.447], [8.555, 3.271, 12.04], [4.71, 3.02, 7.33], [4.252, 2.409, 11.636], [1.989, 4.456, 9.441], [0.182, 9.459, 6.409], [2.316, 7.725, 6.111], [6.136, 0.165, 8.078], [9.752, 8.157, 6.072], [8.655, 4.036, 7.635], [6.038, 0.501, 6.518], [10.321, 8.713, 11.942], [9.465, 2.635, 5.642], [1.684, 4.892, 10.986], [4.958, 1.707, 6.392], [1.26, 6.576, 5.692], [10.224, 6.617, 6.257], [3.71, 9.097, 10.919], [4.061, 4.124, 14.142], [5.4, 2.627, 10.472], [7.032, 5.049, 13.329], [5.891, 5.716, 7.36], [1.317, 1.88, 8.66], [0.708, 3.971, 7.164], [5.941, 10.478, 9.674], [3.495, 3.298, 12.8], [0.189, 0.71, 8.819], [9.818, 6.382, 7.828], [7.022, 9.444, 13.45], [0.458, 9.828, 7.985], [9.933, 0.17, 5.693], [6.352, 1.324, 10.481], [9.016, 1.282, 6.409], [0.133, 8.871, 14.646], [6.062, 6.858, 6.186], [0.06, 0.325, 10.355], [9.345, 1.273, 8.03], [4.539, 5.926, 8.252], [3.65, 7.692, 10.089], [2.402, 7.455, 7.722], [9.304, 5.749, 12.292], [9.585, 5.311, 5.519], [0.687, 10.01, 11.613], [1.247, 6.367, 11.385], [4.741, 8.423, 7.773], [2.256, 9.57, 11.39], [7.896, 6.361, 12.897], [5.104, 2.772, 8.875], [6.428, 8.801, 12.061], [5.697, 9.625, 5.696], [1.774, 3.389, 8.229], [0.468, 3.854, 11.396], [5.662, 4.224, 6.761], [0.647, 0.553, 12.837], [3.788, 7.325, 8.528], [6.761, 9.355, 10.543], [4.379, 4.507, 22.145], [7.879, 9.76, 22.163], [6.129, 1.843, 21.048], [7.879, 0.728, 20.771], [1.181, 4.439, 16.342], [2.615, 5.316, 19.122], [6.131, 8.465, 22.532], [4.38, 3.254, 20.56], [7.883, 8.509, 20.578], [2.711, 7.963, 18.848], [9.134, 4.758, 15.407], [6.127, 5.654, 22.578], [6.126, 0.408, 22.584], [5.233, 2.061, 16.195], [6.42, 1.749, 18.908], [1.622, 3.826, 18.432], [4.431, 8.918, 18.271], [4.473, 5.488, 18.361], [8.496, 7.766, 16.466], [4.379, 0.727, 20.763], [9.74, 5.96, 16.879], [0.703, 8.584, 18.463], [4.379, 9.761, 22.16], [0.879, 0.728, 20.764], [0.879, 4.508, 22.151], [8.001, 3.672, 18.541], [4.381, 8.507, 20.577], [2.872, 5.183, 15.441], [7.878, 4.507, 22.149], [2.458, 2.303, 13.503], [2.629, 0.411, 22.581], [4.204, 0.284, 17.837], [5.803, 7.104, 18.846], [9.244, 1.887, 18.918], [2.631, 7.097, 21.057], [9.626, 3.215, 22.524], [9.219, 9.568, 18.383], [7.92, 5.648, 17.815], [4.533, 2.214, 18.095], [8.671, 9.052, 14.899], [9.632, 8.467, 22.534], [7.812, 7.872, 18.376], [7.768, 0.007, 15.967], [4.007, 8.71, 16.267], [7.88, 5.982, 20.765], [9.628, 1.846, 21.052], [3.437, 3.824, 17.264], [9.631, 7.098, 21.059], [2.631, 5.656, 22.578], [2.018, 6.751, 14.498], [6.534, 9.467, 18.146], [10.024, 4.218, 18.072], [2.587, 2.144, 18.949], [2.63, 3.216, 22.516], [0.874, 3.255, 20.566], [9.63, 0.41, 22.585], [2.629, 1.844, 21.047], [7.879, 3.255, 20.563], [0.85, 7.267, 16.901], [9.629, 5.656, 22.578], [0.881, 5.98, 20.764], [9.702, 7.116, 18.933], [0.88, 8.506, 20.577], [7.946, 0.574, 17.944], [0.879, 9.762, 22.159], [6.13, 7.098, 21.057], [6.128, 3.213, 22.517], [1.944, 8.703, 15.637], [5.871, 4.086, 18.197], [8.039, 2.638, 16.802], [4.38, 5.98, 20.76], [2.629, 8.468, 22.531], [2.582, 10.442, 14.611], [1.386, 9.819, 17.139], [4.384, 5.997, 16.435], [9.967, 3.1, 16.039], [2.919, 4.525, 11.941], [6.348, 3.995, 15.548], [5.148, 0.063, 15.218], [6.495, 2.592, 13.657], [4.769, 8.92, 12.182], [0.355, 7.177, 12.978]]}, "structure_after_r2SCAN": {"cell_angstrom": [10.5, 10.5, 28.0], "elements": "Si O O O O O Si Si Si O O Si O O O O Si O Si O O Si Si O O O Si O O Si O O Si Si O Si O Si O O Si Si Si O O O O O Si O O O O O O O O O Si O O O Si O Si O Si O O O Si O Hf Hf Hf O O O O O O O O O O O O Hf Hf Hf O O Hf Hf Hf O Hf Hf O Hf Hf O O O O O Hf O O O Hf Hf O Hf O O O Hf O Hf O O O O O O O O Hf O O O O O O Hf Hf Hf O Hf O O O O O O O Sc O Nd Nd O O Sc", "tags": "1110001011101001010110000001010001111000110010010101001010110110100101012222112221122111111211222121212111221111211122122111122222122121222111221111111111", "positions_angstrom": [[9.483, 4.346, 11.334], [9.018, 4.947, 9.941], [4.299, 10.209, 9.921], [1.648, 9.165, 5.793], [3.771, 7.743, 5.415], [7.476, 1.032, 6.056], [1.523, 1.12, 14.029], [8.667, 5.42, 8.469], [7.043, 3.52, 12.486], [0.505, 1.675, 15.144], [6.241, 3.819, 11.097], [5.131, 8.196, 6.202], [8.652, 7.26, 13.838], [7.151, 5.95, 8.349], [3.136, 3.356, 7.358], [6.878, 7.186, 11.917], [9.757, 3.975, 6.447], [8.563, 3.218, 12.009], [4.71, 3.02, 7.33], [4.207, 2.406, 11.581], [1.994, 4.459, 9.422], [0.182, 9.459, 6.409], [2.316, 7.725, 6.111], [6.136, 0.165, 8.078], [9.752, 8.157, 6.072], [8.655, 4.036, 7.635], [6.038, 0.501, 6.518], [10.245, 8.744, 11.87], [9.465, 2.635, 5.642], [1.666, 4.903, 10.949], [4.958, 1.707, 6.392], [1.26, 6.576, 5.692], [10.224, 6.617, 6.257], [3.661, 9.082, 10.903], [4.1, 4.132, 14.038], [5.392, 2.601, 10.455], [7.005, 5.014, 13.272], [5.891, 5.716, 7.36], [1.317, 1.88, 8.66], [0.708, 3.971, 7.164], [5.896, 10.448, 9.657], [3.477, 3.314, 12.733], [0.189, 0.71, 8.819], [9.818, 6.382, 7.828], [6.961, 9.398, 13.368], [0.458, 9.828, 7.985], [9.933, 0.17, 5.693], [6.311, 1.276, 10.49], [9.016, 1.282, 6.409], [0.092, 8.92, 14.51], [6.062, 6.858, 6.186], [0.027, 0.355, 10.347], [9.345, 1.273, 8.03], [4.539, 5.926, 8.252], [3.626, 7.675, 10.085], [2.402, 7.455, 7.722], [9.278, 5.701, 12.238], [9.585, 5.311, 5.519], [0.645, 10.024, 11.589], [1.191, 6.372, 11.295], [4.741, 8.423, 7.773], [2.207, 9.543, 11.382], [7.875, 6.316, 12.829], [5.104, 2.772, 8.875], [6.369, 8.736, 11.997], [5.697, 9.625, 5.696], [1.774, 3.389, 8.229], [0.484, 3.836, 11.384], [5.662, 4.224, 6.761], [0.638, 0.596, 12.786], [3.788, 7.325, 8.528], [6.701, 9.292, 10.488], [4.236, 4.425, 21.889], [7.737, 9.677, 21.908], [5.986, 1.76, 20.793], [7.736, 0.645, 20.515], [0.997, 4.475, 16.123], [2.436, 5.147, 18.934], [5.988, 8.383, 22.277], [4.238, 3.172, 20.305], [7.74, 8.427, 20.322], [2.613, 7.775, 18.615], [9.0, 4.721, 15.174], [5.984, 5.572, 22.322], [5.983, 0.326, 22.329], [5.066, 2.04, 15.958], [6.276, 1.691, 18.669], [1.452, 3.7, 18.177], [4.316, 8.81, 18.05], [4.278, 5.407, 18.174], [8.392, 7.734, 16.255], [4.236, 0.644, 20.507], [9.644, 5.901, 16.639], [0.561, 8.526, 18.23], [4.236, 9.679, 21.904], [0.736, 0.646, 20.508], [0.736, 4.426, 21.895], [7.838, 3.618, 18.298], [4.239, 8.424, 20.321], [2.755, 5.129, 15.257], [7.735, 4.424, 21.893], [2.398, 2.388, 13.478], [2.486, 0.329, 22.325], [4.174, 0.189, 17.566], [5.664, 7.009, 18.605], [9.111, 1.824, 18.674], [2.488, 7.015, 20.802], [9.483, 3.133, 22.268], [9.129, 9.494, 18.149], [7.763, 5.571, 17.523], [4.387, 2.136, 17.835], [8.619, 9.062, 14.742], [9.489, 8.385, 22.278], [7.671, 7.753, 18.13], [7.637, -0.024, 15.797], [3.953, 8.613, 16.053], [7.737, 5.9, 20.509], [9.486, 1.763, 20.797], [3.251, 3.76, 17.012], [9.488, 7.016, 20.803], [2.488, 5.573, 22.322], [1.939, 6.737, 14.325], [6.421, 9.372, 17.947], [9.855, 4.143, 17.831], [2.451, 2.029, 18.691], [2.488, 3.133, 22.26], [0.732, 3.173, 20.311], [9.488, 0.328, 22.329], [2.486, 1.762, 20.791], [7.736, 3.173, 20.308], [0.716, 7.259, 16.657], [9.486, 5.573, 22.323], [0.738, 5.898, 20.509], [9.561, 7.014, 18.682], [0.737, 8.423, 20.321], [7.818, 0.487, 17.768], [0.736, 9.68, 21.904], [5.987, 7.015, 20.801], [5.985, 3.131, 22.262], [1.899, 8.673, 15.462], [5.702, 4.025, 17.948], [7.879, 2.607, 16.573], [4.238, 5.898, 20.504], [2.486, 8.385, 22.275], [2.594, 10.458, 14.499], [1.407, 9.759, 17.01], [4.226, 5.957, 16.264], [9.792, 3.06, 15.816], [2.908, 4.563, 11.906], [6.203, 3.972, 15.411], [5.094, -0.018, 15.12], [6.487, 2.537, 13.584], [4.72, 8.883, 12.158], [0.296, 7.189, 12.883]]}, "notes_on_the_results": {"known_limit": "Where our DFT code holds a lanthanide's 4f shell in the core, it uses pslibrary's PAW files with an added f projector. That projector was set by agreement with VASP, so a repeat in VASP isn't wholly independent. "}, "run_times": ["melt and quench of 2 cells with the learned potential PET-MAD, 64 runs (154 atoms): 2,997 to 4,966 s each on 4 vCPUs (AMD EPYC, Intel Xeon).", "r²SCAN relaxation in our DFT code, 128 runs (154 atoms): 98 to 805 s each on 16 vCPUs (AMD EPYC, Intel Xeon).", "HSE06 single point in our DFT code, 4 runs (154 atoms): 372 to 585 s each on 16 vCPUs (AMD EPYC)."]}